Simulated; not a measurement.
{"series": "Dopants on 3.12% of the Ge sites of Ge (1.4×10²¹ cm⁻³)", "what_changes": "the dopant", "about": "These values are gathered from the members' own records, and the series may have further members that aren't given here. A pair of members is compared in the methods that have both. The methods disagree on it if two put it in opposite orders, each by more than any stated margin, and it's otherwise too close to tell if one is within that margin. Signs are counted likewise. A percentage is null where the mean size is within the margin. Agreement between methods doesn't show that they're right.", "quantities": [{"quantity": "free electrons for each dopant, with holes negative", "methods_and_checks": ["Plane-wave PAW calculations in VASP 6.6.1 (our patched build) of ordered supercells with the undoped lattice, on r²SCAN's structures (with rVV10 in a layered host), with no spin–orbit coupling. Our own script unfolds their bands onto the host's."], "agreement": {"margin": 0.15, "all methods": {"on_each_pair's_order": {"agree": 168, "disagree": 0, "too_close_to_tell": 42}}, "TASK against r²SCAN": {"on_each_pair's_order": {"agree": 168, "disagree": 0, "too_close_to_tell": 42}, "mean_difference": 0.0, "mean_absolute_difference_as_percent_of_the_mean_size": 0.0}, "LAK against r²SCAN": {"on_each_pair's_order": {"agree": 168, "disagree": 0, "too_close_to_tell": 42}, "mean_difference": 0.0, "mean_absolute_difference_as_percent_of_the_mean_size": 0.0}, "HSE06 against r²SCAN": {"on_each_pair's_order": {"agree": 153, "disagree": 0, "too_close_to_tell": 37}, "mean_difference": 0.0, "mean_absolute_difference_as_percent_of_the_mean_size": 0.0}}}, {"quantity": "the gap between the cell's own filled and empty bands, at the undoped lattice, in eV", "methods_and_checks": ["Plane-wave PAW calculations in VASP 6.6.1 (our patched build) of ordered supercells with the undoped lattice, on r²SCAN's structures (with rVV10 in a layered host), with no spin–orbit coupling. Our own script unfolds their bands onto the host's. It's over the k-points that were run, and counts the dopant's own bands. It's negative where they overlap, and isn't given where the carriers are clearly free or a band is partly filled."], "agreement": {"margin": 0.01, "all methods": {"on_each_pair's_order": {"agree": 26, "disagree": 0, "too_close_to_tell": 2}}, "TASK against HSE06": {"on_each_pair's_order": {"agree": 27, "disagree": 0, "too_close_to_tell": 1}, "mean_difference": -0.0618, "mean_absolute_difference_as_percent_of_the_mean_size": 18.1}, "LAK against HSE06": {"on_each_pair's_order": {"agree": 26, "disagree": 0, "too_close_to_tell": 2}, "mean_difference": -0.0399, "mean_absolute_difference_as_percent_of_the_mean_size": 14.4}, "r²SCAN against HSE06": {"on_each_pair's_order": {"agree": 15, "disagree": 0}, "mean_difference": -0.304, "mean_absolute_difference_as_percent_of_the_mean_size": 54.6}}}, {"quantity": "the change in the gap between the host's band edges, at the undoped lattice, in eV", "methods_and_checks": ["Plane-wave PAW calculations in VASP 6.6.1 (our patched build) of ordered supercells with the undoped lattice, on r²SCAN's structures (with rVV10 in a layered host), with no spin–orbit coupling. Our own script unfolds their bands onto the host's. None of these functionals has the carriers' dynamical screening, which narrows a real doped crystal's gap, and only the hybrid has part of their exchange. The gap's narrowing by carriers missed our check: for Si in β-Ga₂O₃ and Zn in GaAs, HSE06 gave only about 12% of that inferred from measurements, and the meta-GGAs about 5%. It missed our check on the differences between one host's dopants. The array's shape matters. For 147 dopants in two shapes of cell, scaled to one concentration, r²SCAN's change of gap differed by a median of 0.012 eV (28% of it), and for one in ten by over 0.04 eV, or more than its own size. The edges are the host's own, at Γ and at L, and each is the mean of any states that the dopant splits, at one k-point of the cell. Its own states, a split-off one or another valley may lie further into the gap."], "agreement": {"margin": 0.01, "all methods": {"on_each_pair's_order": {"agree": 171, "disagree": 9, "too_close_to_tell": 10}}, "r²SCAN against HSE06": {"on_each_pair's_order": {"agree": 172, "disagree": 6, "too_close_to_tell": 12}, "mean_difference": 0.0253, "mean_absolute_difference_as_percent_of_the_mean_size": 21.3}, "LAK against HSE06": {"on_each_pair's_order": {"agree": 175, "disagree": 4, "too_close_to_tell": 11}, "mean_difference": 0.00085, "mean_absolute_difference_as_percent_of_the_mean_size": 10.2}, "TASK against HSE06": {"on_each_pair's_order": {"agree": 153, "disagree": 7, "too_close_to_tell": 11}, "mean_difference": 0.00684, "mean_absolute_difference_as_percent_of_the_mean_size": 14.5}}}, {"quantity": "the change in the gap once the lattice is free, in eV", "methods_and_checks": ["Plane-wave PAW calculations in VASP 6.6.1 (our patched build) of ordered supercells with the undoped lattice, on r²SCAN's structures (with rVV10 in a layered host), with no spin–orbit coupling. Our own script unfolds their bands onto the host's. None of these functionals has the carriers' dynamical screening, which narrows a real doped crystal's gap, and only the hybrid has part of their exchange. The gap's narrowing by carriers missed our check: for Si in β-Ga₂O₃ and Zn in GaAs, HSE06 gave only about 12% of that inferred from measurements, and the meta-GGAs about 5%. It missed our check on the differences between one host's dopants. The array's shape matters. For 147 dopants in two shapes of cell, scaled to one concentration, r²SCAN's change of gap differed by a median of 0.012 eV (28% of it), and for one in ten by over 0.04 eV, or more than its own size. The edges are the host's own, at Γ and at L, and each is the mean of any states that the dopant splits, at one k-point of the cell. Its own states, a split-off one or another valley may lie further into the gap. To that is added the undoped host's change of gap, in r²SCAN, under the strain that would free the doped cell."], "agreement": {"margin": 0.01, "all methods": {"on_each_pair's_order": {"agree": 171, "disagree": 4, "too_close_to_tell": 15}}, "r²SCAN against HSE06": {"on_each_pair's_order": {"agree": 172, "disagree": 3, "too_close_to_tell": 15}, "mean_difference": 0.0255, "mean_absolute_difference_as_percent_of_the_mean_size": 18.8}, "LAK against HSE06": {"on_each_pair's_order": {"agree": 174, "disagree": 0, "too_close_to_tell": 16}, "mean_difference": 0.00085, "mean_absolute_difference_as_percent_of_the_mean_size": 8.9}, "TASK against HSE06": {"on_each_pair's_order": {"agree": 153, "disagree": 3, "too_close_to_tell": 15}, "mean_difference": 0.00695, "mean_absolute_difference_as_percent_of_the_mean_size": 12.4}}}, {"quantity": "the Fermi level's depth into the valence band, in eV", "methods_and_checks": ["Plane-wave PAW calculations in VASP 6.6.1 (our patched build) of ordered supercells with the undoped lattice, on r²SCAN's structures (with rVV10 in a layered host), with no spin–orbit coupling. Our own script unfolds their bands onto the host's. The rise of the absorption edge, or of the Fermi level over the valence edge, missed our check: for 10 donors in oxides and GaN, HSE06's was always above the measured one, by a median of 0.24 eV, or 82%, and the meta-GGAs' by 0.23 to 0.29 eV. It had the right order in 39 of the 41 pairs of one lab's samples that differ by over 0.05 eV. Between two shapes of cell, for 120 donors and acceptors in r²SCAN, the dopant's effect on the Fermi level differed by a median of 0.006 eV (2% of its depth), and for one in ten by over 0.04 eV (9%). Its effect on the mass differed by under 4% of the mass for nine in ten."]}, {"quantity": "the holes' optical mass, in free electron masses", "methods_and_checks": ["Plane-wave PAW calculations in VASP 6.6.1 (our patched build) of ordered supercells with the undoped lattice, on r²SCAN's structures (with rVV10 in a layered host), with no spin–orbit coupling. Our own script unfolds their bands onto the host's. The masses missed our check against measured plasma energies: for 10 pairs of host and dopant, HSE06's median error was 32%, and the meta-GGAs' 19 to 34%. In HSE06, Mo in In₂O₃ got no mass, and counts as a miss. P in Ge was within 1%, Sn in In₂O₃ about 10% too light, C in GaAs 45% too heavy, and Nb in SrTiO₃ 65% too light. Two labs' masses for Al in ZnO themselves differ by a factor of 1.8. Between two shapes of cell, for 120 donors and acceptors in r²SCAN, the dopant's effect on the Fermi level differed by a median of 0.006 eV (2% of its depth), and for one in ten by over 0.04 eV (9%). Its effect on the mass differed by under 4% of the mass for nine in ten."], "agreement": {"margin": 0.04, "all methods": {"on_each_pair's_order": {"agree": 10, "disagree": 0, "too_close_to_tell": 17}}, "r²SCAN against HSE06": {"on_each_pair's_order": {"agree": 4, "disagree": 0, "too_close_to_tell": 17}, "mean_difference": 0.00357, "mean_absolute_difference_as_percent_of_the_mean_size": 1.1}, "TASK against HSE06": {"on_each_pair's_order": {"agree": 4, "disagree": 0, "too_close_to_tell": 17}, "mean_difference": -0.015, "mean_absolute_difference_as_percent_of_the_mean_size": 4.6}, "LAK against HSE06": {"on_each_pair's_order": {"agree": 8, "disagree": 0, "too_close_to_tell": 13}, "mean_difference": 0.0146, "mean_absolute_difference_as_percent_of_the_mean_size": 4.3}}}, {"quantity": "the holes' optical mass over that of the undoped host's rigid bands with as many, less one, in %", "methods_and_checks": ["Plane-wave PAW calculations in VASP 6.6.1 (our patched build) of ordered supercells with the undoped lattice, on r²SCAN's structures (with rVV10 in a layered host), with no spin–orbit coupling. Our own script unfolds their bands onto the host's. Between two shapes of cell, for 120 donors and acceptors in r²SCAN, the dopant's effect on the Fermi level differed by a median of 0.006 eV (2% of its depth), and for one in ten by over 0.04 eV (9%). Its effect on the mass differed by under 4% of the mass for nine in ten."], "agreement": {"margin": 8.0, "all methods": {"on_each_pair's_order": {"agree": 6, "disagree": 0, "too_close_to_tell": 21}}, "r²SCAN against HSE06": {"on_each_pair's_order": {"agree": 0, "disagree": 0, "too_close_to_tell": 21}, "mean_difference": 1.0, "mean_absolute_difference_as_percent_of_the_mean_size": null}, "TASK against HSE06": {"on_each_pair's_order": {"agree": 0, "disagree": 0, "too_close_to_tell": 21}, "mean_difference": 1.29, "mean_absolute_difference_as_percent_of_the_mean_size": null}, "LAK against HSE06": {"on_each_pair's_order": {"agree": 6, "disagree": 0, "too_close_to_tell": 15}, "mean_difference": 1.0, "mean_absolute_difference_as_percent_of_the_mean_size": null}}}, {"quantity": "the lattice's mean linear strain over the dopants' density, in Å³", "methods_and_checks": [{"for": ["Be", "B", "C", "N", "O", "Mg", "Al", "Si", "Ti", "V", "Zn", "Ga", "Cd", "In", "Sn", "Tl", "Pb"], "about": "r²SCAN in VASP 6.6.1 (our patched build): the stress of an ordered supercell, relaxed at the undoped lattice, over the host's stiffness. Against measured lattices, for 17 dopants in Si, Ge, diamond, GaAs, GaSb and two oxides, the median error in the strain over the dopants' density was 0.25 Å³, or 9%, with every sign right, which passed our check. In those oxides, Nb's in SrTiO₃ was 1% too large, and Sn's in In₂O₃ 37% too small. It has no layered host."}, {"for": ["P", "S", "As", "Se", "Sb", "Te", "Bi"], "about": "r²SCAN in VASP 6.6.1 (our patched build): the stress of an ordered supercell, relaxed at the undoped lattice, over the host's stiffness. Against measured lattices, for 17 dopants in Si, Ge, diamond, GaAs, GaSb and two oxides, the median error in the strain over the dopants' density was 0.25 Å³, or 9%, with every sign right, which passed our check. In those oxides, Nb's in SrTiO₃ was 1% too large, and Sn's in In₂O₃ 37% too small. It has no layered host. "}]}, {"quantity": "the scattering potential for holes, in eV Å³", "methods_and_checks": ["Plane-wave PAW calculations in VASP 6.6.1 (our patched build) of ordered supercells with the undoped lattice, on r²SCAN's structures (with rVV10 in a layered host), with no spin–orbit coupling. Our own script unfolds their bands onto the host's. The array folds host states near the valence edge onto each other, and the dopant's self-consistent potential mixes them. The scattering potential is the root-mean-square matrix element between those that first become nearly level, about 0.40 eV from the edge and 0.78 Å⁻¹ apart, times the cell's volume. Where a second band is nearly level at the same wavevector, the mean includes the element with it too, which may be zero by symmetry. In the Born approximation the rate of scattering between them goes as its square. It isn't a mobility, and says nothing of scattering between other states. It's left out where the dopant mixes them strongly with further levels. It hasn't been checked against measurements."], "agreement": {"margin": 10.0, "all methods": {"on_each_pair's_order": {"agree": 34, "disagree": 0, "too_close_to_tell": 2}}, "r²SCAN against HSE06": {"on_each_pair's_order": {"agree": 34, "disagree": 0, "too_close_to_tell": 2}, "mean_difference": -7.56, "mean_absolute_difference_as_percent_of_the_mean_size": 6.2}, "TASK against HSE06": {"on_each_pair's_order": {"agree": 34, "disagree": 0, "too_close_to_tell": 2}, "mean_difference": 4.56, "mean_absolute_difference_as_percent_of_the_mean_size": 5.3}, "LAK against HSE06": {"on_each_pair's_order": {"agree": 34, "disagree": 0, "too_close_to_tell": 2}, "mean_difference": 0.444, "mean_absolute_difference_as_percent_of_the_mean_size": 4.9}}}, {"quantity": "the scattering potential for electrons, in eV Å³", "methods_and_checks": ["Plane-wave PAW calculations in VASP 6.6.1 (our patched build) of ordered supercells with the undoped lattice, on r²SCAN's structures (with rVV10 in a layered host), with no spin–orbit coupling. Our own script unfolds their bands onto the host's. The array folds host states near the conduction edge onto each other, and the dopant's self-consistent potential mixes them. The scattering potential is the root-mean-square matrix element between those that first become nearly level, about 0.03 eV from the edge and 1.11 Å⁻¹ apart, times the cell's volume. Where a second band is nearly level at the same wavevector, the mean includes the element with it too, which may be zero by symmetry. In the Born approximation the rate of scattering between them goes as its square. It isn't a mobility, and says nothing of scattering between other states. It's left out where the dopant mixes them strongly with further levels. It hasn't been checked against measurements."], "agreement": {"margin": 10.0, "all methods": {"on_each_pair's_order": {"agree": 26, "disagree": 0, "too_close_to_tell": 10}}, "r²SCAN against HSE06": {"on_each_pair's_order": {"agree": 29, "disagree": 0, "too_close_to_tell": 7}, "mean_difference": -2.67, "mean_absolute_difference_as_percent_of_the_mean_size": 7.1}, "TASK against HSE06": {"on_each_pair's_order": {"agree": 27, "disagree": 0, "too_close_to_tell": 9}, "mean_difference": 2.0, "mean_absolute_difference_as_percent_of_the_mean_size": 11.1}, "LAK against HSE06": {"on_each_pair's_order": {"agree": 29, "disagree": 0, "too_close_to_tell": 7}, "mean_difference": 0.0, "mean_absolute_difference_as_percent_of_the_mean_size": 6.1}}}, {"quantity": "the Fermi level's depth into the conduction band, in eV", "methods_and_checks": ["Plane-wave PAW calculations in VASP 6.6.1 (our patched build) of ordered supercells with the undoped lattice, on r²SCAN's structures (with rVV10 in a layered host), with no spin–orbit coupling. Our own script unfolds their bands onto the host's. The rise of the absorption edge, or of the Fermi level over the valence edge, missed our check: for 10 donors in oxides and GaN, HSE06's was always above the measured one, by a median of 0.24 eV, or 82%, and the meta-GGAs' by 0.23 to 0.29 eV. It had the right order in 39 of the 41 pairs of one lab's samples that differ by over 0.05 eV. Between two shapes of cell, for 120 donors and acceptors in r²SCAN, the dopant's effect on the Fermi level differed by a median of 0.006 eV (2% of its depth), and for one in ten by over 0.04 eV (9%). Its effect on the mass differed by under 4% of the mass for nine in ten."], "agreement": {"margin": 0.03, "all methods": {"on_each_pair's_order": {"agree": 4, "disagree": 0, "too_close_to_tell": 6}}, "r²SCAN against HSE06": {"on_each_pair's_order": {"agree": 4, "disagree": 0, "too_close_to_tell": 6}, "mean_difference": 0.0168, "mean_absolute_difference_as_percent_of_the_mean_size": 3.3}, "TASK against HSE06": {"on_each_pair's_order": {"agree": 5, "disagree": 0, "too_close_to_tell": 5}, "mean_difference": 0.0316, "mean_absolute_difference_as_percent_of_the_mean_size": 6.2}, "LAK against HSE06": {"on_each_pair's_order": {"agree": 1, "disagree": 0, "too_close_to_tell": 5}, "mean_difference": -0.0287, "mean_absolute_difference_as_percent_of_the_mean_size": 5.8}}}, {"quantity": "the electrons' optical mass, in free electron masses", "methods_and_checks": ["Plane-wave PAW calculations in VASP 6.6.1 (our patched build) of ordered supercells with the undoped lattice, on r²SCAN's structures (with rVV10 in a layered host), with no spin–orbit coupling. Our own script unfolds their bands onto the host's. The masses missed our check against measured plasma energies: for 10 pairs of host and dopant, HSE06's median error was 32%, and the meta-GGAs' 19 to 34%. In HSE06, Mo in In₂O₃ got no mass, and counts as a miss. P in Ge was within 1%, Sn in In₂O₃ about 10% too light, C in GaAs 45% too heavy, and Nb in SrTiO₃ 65% too light. Two labs' masses for Al in ZnO themselves differ by a factor of 1.8. Between two shapes of cell, for 120 donors and acceptors in r²SCAN, the dopant's effect on the Fermi level differed by a median of 0.006 eV (2% of its depth), and for one in ten by over 0.04 eV (9%). Its effect on the mass differed by under 4% of the mass for nine in ten."], "agreement": {"margin": 0.02, "all methods": {"on_each_pair's_order": {"agree": 4, "disagree": 0, "too_close_to_tell": 6}}, "r²SCAN against HSE06": {"on_each_pair's_order": {"agree": 4, "disagree": 0, "too_close_to_tell": 6}, "mean_difference": 0.0034, "mean_absolute_difference_as_percent_of_the_mean_size": 1.6}, "TASK against HSE06": {"on_each_pair's_order": {"agree": 4, "disagree": 0, "too_close_to_tell": 6}, "mean_difference": -0.0026, "mean_absolute_difference_as_percent_of_the_mean_size": 3.0}, "LAK against HSE06": {"on_each_pair's_order": {"agree": 0, "disagree": 0, "too_close_to_tell": 6}, "mean_difference": 0.0147, "mean_absolute_difference_as_percent_of_the_mean_size": 7.3}}}, {"quantity": "the electrons' optical mass over that of the undoped host's rigid bands with as many, less one, in %", "methods_and_checks": ["Plane-wave PAW calculations in VASP 6.6.1 (our patched build) of ordered supercells with the undoped lattice, on r²SCAN's structures (with rVV10 in a layered host), with no spin–orbit coupling. Our own script unfolds their bands onto the host's. Between two shapes of cell, for 120 donors and acceptors in r²SCAN, the dopant's effect on the Fermi level differed by a median of 0.006 eV (2% of its depth), and for one in ten by over 0.04 eV (9%). Its effect on the mass differed by under 4% of the mass for nine in ten."], "agreement": {"margin": 8.0, "all methods": {"on_each_pair's_order": {"agree": 0, "disagree": 0, "too_close_to_tell": 10}}, "r²SCAN against HSE06": {"on_each_pair's_order": {"agree": 0, "disagree": 0, "too_close_to_tell": 10}, "mean_difference": 1.0, "mean_absolute_difference_as_percent_of_the_mean_size": null}, "TASK against HSE06": {"on_each_pair's_order": {"agree": 0, "disagree": 0, "too_close_to_tell": 10}, "mean_difference": 2.0, "mean_absolute_difference_as_percent_of_the_mean_size": null}, "LAK against HSE06": {"on_each_pair's_order": {"agree": 0, "disagree": 0, "too_close_to_tell": 6}, "mean_difference": 0.75, "mean_absolute_difference_as_percent_of_the_mean_size": null}}}, {"quantity": "the rise of the vertical absorption edge with electrons, at the undoped lattice, in eV", "methods_and_checks": ["Plane-wave PAW calculations in VASP 6.6.1 (our patched build) of ordered supercells with the undoped lattice, on r²SCAN's structures (with rVV10 in a layered host), with no spin–orbit coupling. Our own script unfolds their bands onto the host's. None of these functionals has the carriers' dynamical screening, which narrows a real doped crystal's gap, and only the hybrid has part of their exchange. The rise of the absorption edge, or of the Fermi level over the valence edge, missed our check: for 10 donors in oxides and GaN, HSE06's was always above the measured one, by a median of 0.24 eV, or 82%, and the meta-GGAs' by 0.23 to 0.29 eV. It had the right order in 39 of the 41 pairs of one lab's samples that differ by over 0.05 eV."], "agreement": {"margin": 0.03, "all methods": {"on_each_pair's_order": {"agree": 7, "disagree": 0, "too_close_to_tell": 3}}, "r²SCAN against HSE06": {"on_each_pair's_order": {"agree": 7, "disagree": 0, "too_close_to_tell": 3}, "mean_difference": 0.0592, "mean_absolute_difference_as_percent_of_the_mean_size": 11.2}, "TASK against HSE06": {"on_each_pair's_order": {"agree": 7, "disagree": 0, "too_close_to_tell": 3}, "mean_difference": 0.085, "mean_absolute_difference_as_percent_of_the_mean_size": 16.0}, "LAK against HSE06": {"on_each_pair's_order": {"agree": 3, "disagree": 0, "too_close_to_tell": 3}, "mean_difference": -0.0978, "mean_absolute_difference_as_percent_of_the_mean_size": 19.1}}}]}